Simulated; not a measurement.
{"formula": "YAgOTe", "space_group": "P4/nmm", "property": "Seebeck coefficient against doping and temperature", "of": {"carriers": "electrons"}, "method": {"name": "Boltzmann equation at a constant relaxation time, on r²SCAN's bands with spin–orbit coupling", "program": "The DFT code and BoltzTraP2 26.3.1", "known_error": "In our only tests with gaps over 1 eV in r²SCAN, on three oxides and TiCoSb, whose gaps reach 2.2 eV, it fell short of all 14 measured coefficients, typically by a third. Our checks add no k-points between the lines that a note describes, so a value can occasionally be off by several times what they show, above all where many bands cross near an edge, as in a supercell."}, "notes": ["Each mass is that of one parabolic band with as many electrons and the same conductivity or Seebeck coefficient.", "The values without an axis are for grains of all orientations side by side.", "While one sign of carrier conducts, the coefficient depends on how the relaxation time changes with energy, and not on its length. The second set of values has scattering in proportion to the density of states, which in doped crystals missed measurements by more, nearly always falling short, and sometimes had the wrong sign.", "Doping only moves the Fermi level in the static crystal's bands, which is crude at 10²¹ per cm³. Phonon drag and polarons are left out, and whether the crystal can be so doped or so heated isn't calculated.", "The remaining notes are on the crystal's structure and ground state.", "r²SCAN puts Cu's and Ag's filled d levels too high, so such a compound's gap is typically 0.6 to 1.1 eV too narrow, and can close.", "With spin–orbit coupling a gap in r²SCAN is usually too narrow, so it needn't be nearer the real one than the gap without."], "caution": "Some of these results are doubtful; see the notes after them.", "structure": {"origin_choice": 2, "cell": {"a": 4.04, "c": 10.012}, "sites": [["Ag", "2a", 0.75, 0.25, 0], ["Y", "2c", 0.25, 0.25, 0.3954], ["O", "2b", 0.75, 0.25, 0.5], ["Te", "2c", 0.25, 0.25, 0.7903]], "relaxed_in": "r²SCAN", "starting_structure": "a calculated one from the Alexandria database"}, "values": {"net_doping_per_cm3": [1e+18, 1e+19, 1e+20, 1e+21], "seebeck_coefficient_microvolt_per_K": {"300 K": [-585, -397, -240, -99], "600 K": [-731, -533, -339, -159], "900 K": [-782, -584, -386, -194]}, "seebeck_coefficient_with_scattering_by_density_of_states_microvolt_per_K": {"300 K": [-374, -183, -25, -60], "600 K": [-540, -344, -161, -79], "900 K": [-635, -438, -248, -108]}, "seebeck_coefficient_by_axis_microvolt_per_K": {"a": {"300 K": [-559, -372, -226, -104], "600 K": [-730, -532, -341, -167], "900 K": [-789, -592, -395, -205]}, "c": {"300 K": [-613, -423, -253, -94], "600 K": [-732, -534, -338, -152], "900 K": [-775, -576, -378, -184]}}, "conductivity_over_relaxation_time_1e18_per_ohm_m_s": {"300 K": [0.036, 0.35, 3.0, 28], "600 K": [0.029, 0.29, 2.8, 27], "900 K": [0.027, 0.27, 2.6, 26]}, "conductivity_over_relaxation_time_by_axis_1e18_per_ohm_m_s": {"a": {"300 K": [0.028, 0.27, 2.1, 19], "600 K": [0.02, 0.2, 2.0, 19], "900 K": [0.019, 0.19, 1.9, 19]}, "c": {"300 K": [0.052, 0.51, 4.7, 47], "600 K": [0.046, 0.46, 4.6, 44], "900 K": [0.042, 0.42, 4.2, 40]}}, "undoped_seebeck_coefficient_microvolt_per_K": {"900 K": 223}, "undoped_seebeck_coefficient_with_scattering_by_density_of_states_microvolt_per_K": {"900 K": 481}, "undoped_seebeck_coefficient_by_axis_microvolt_per_K": {"a": {"900 K": 568}, "c": {"900 K": -890}}, "undoped_conductivity_over_relaxation_time_1e18_per_ohm_m_s": {"900 K": 0.00053}, "undoped_conductivity_over_relaxation_time_by_axis_1e18_per_ohm_m_s": {"a": {"900 K": 0.00061}, "c": {"900 K": 0.00037}}, "undoped_carriers_of_each_sign_per_cm3": {"900 K": 7700000000000000.0}, "fermi_level_above_the_conduction_band_bottom_eV": {"300 K": [-0.08, -0.02, 0.05, 0.15], "600 K": [-0.26, -0.14, -0.02, 0.13], "900 K": [-0.47, -0.29, -0.11, 0.1]}, "conductivity_mass_in_electron_masses": {"300 K": [0.78, 0.81, 0.94, 1.0], "600 K": [0.98, 0.98, 0.99, 1.0], "900 K": [1.1, 1.1, 1.1, 1.1]}, "seebeck_mass_in_electron_masses": {"300 K": [2.0, 2.2, 2.9, 3.5], "600 K": [3.2, 3.2, 3.2, 3.3], "900 K": [3.1, 3.1, 3.1, 3.0]}, "highest_power_factor_over_relaxation_time_1e10_W_per_m_K2_s": {"300 K": 28, "600 K": 70, "900 K": 96}, "doping_at_that_power_factor_per_cm3": {"300 K": 7e+20, "600 K": 1e+21, "900 K": 1e+21}, "seebeck_coefficient_at_that_power_factor_microvolt_per_K": {"300 K": -119, "600 K": -159, "900 K": -194}, "gap_of_these_bands_eV": 1.62}, "ground_state": {"method": "r²SCAN", "program": "dft", "energy_above_hull_meV_per_atom": 36, "magnetic_order": "none"}, "notes_on_the_results": {"notes": ["The bands have a gap of 1.62 eV, against a gap of 1.78 eV without spin–orbit coupling.", "Within 0.3 eV of their bottom, the conduction bands have minima at Γ (one valley), at a point near k = (0.5, 0.38, 0) (one valley, 0.06 eV higher), at a point near k = (0.5, 0.38, 0) (one valley, 0.10 eV higher) and at R (2 valleys, shared by 2 bands, 0.14 eV higher). Here k is in the reciprocal axes of the conventional cell. Valleys with a barrier of under 15 meV between them count as one. Where two bands cross, the interpolation can make the crossing look like a valley.", "The sums count the calculated bands' states within 1.2 eV of the band edges, with BoltzTraP2's limit on the Fermi function's argument (fd._FD_XMAX) set to 60. For the second set, our script finds the mean squared velocity at each energy in bins of 0.005 meV, on up to eight randomly shifted k-meshes.", "BoltzTraP2 interpolated the bands from 1,152 k-points that symmetry leaves distinct, and misses further points near the edges by about 1 meV. The crystal's lattice planes lie up to 10.0 Å apart, so each k-point near a band edge was put on a line of 16 across the zone, at right angles to those planes. As a check, the sums were repeated with lines of half as many, and with a Fourier series that is smoother from one line to the next, each time with other random shifts. That changes the given tables of Seebeck coefficients and conductivities by 1% or less, with a coefficient's size taken as at least 86 μV/K and at most 500.", "The undoped values hang on the gap, and the coefficient above all on the assumption that electrons and holes have the same relaxation time. At 900 K they hold only for a perfect crystal, since a real one's defects can outnumber so few carriers. At 300 and 600 K so few carriers cross the gap that they aren't given.", "The highest power factor is sought among the dopings of 10¹⁷ to 10²¹ per cm³ that give the coefficient the carriers' own sign, and leave the Fermi level within 0.5 eV of the gap. At 600 and 900 K it is still rising at one of those limits."]}, "run_times": {"this_property": ["r²SCAN+SOC single point with band energies, 3 runs (8 atoms, 64 k-points): from 13 s (bands at 40 k-points) to 31 s (bands at 176 k-points) on 16 vCPUs, summing to 58 s.", "r²SCAN+SOC single point with band energies, 4 runs (8 atoms, 64 k-points): from 2.6 min to 3.7 min (both of those: bands at 208 k-points) on 4 vCPUs (Intel Xeon), summing to 13 min.", "BoltzTraP2, band interpolation and Boltzmann transport, 3 runs (8 atoms, 7 bands): from 16 s (607 irreducible k-points) to 20 s (1,152 irreducible k-points) on 4 vCPUs (AMD EPYC), summing to 53 s.", "BoltzTraP2, band interpolation and search for valleys (8 atoms, 7 bands, 328 irreducible k-points): 2 s on 4 vCPUs (AMD EPYC).", "Together these used 72 vCPU-minutes."]}}